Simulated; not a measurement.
{"fragment": "O", "formula": "O", "face": "HfN(100)", "about": "Part of a network of reactions for the thermal atomic layer deposition of HfN on itself. The slab was cut from the crystal at rev-vdW-DF2's lattice (a = 4.529 Å), and is 6.9 Å thick, with its lowest 50% of atoms held and Hf and N outermost. In rev-vdW-DF2 it had the lowest surface energy of 6 endings with the film's own formula, of 6 low-index faces that aren't polar, each in its smallest cell. In rev-vdW-DF2's tests of this slab with Cl, CO and an adatom, a finer k-mesh than the energies' moved an energy of adsorption by up to 0.02 eV (1.1%), a wider cell (where the site was the same) by 0.01 eV (0.6%), and more held layers by 0.07 eV (3.0%), where the percentages are of those energies' mean size. Its low work function can bring the program's warning of density in the vacuum, but 7.5 Å more vacuum moved the energies of NH₃, NH₂ and Br by at most 0.001 eV (0.1% of their binding). Vibrations are taken on a rigid slab, so by the reduced mass the stretch of a bond to one of its N, other than H's, can be a quarter or more too low.", "method": "Plane-wave PAW DFT. rev-vdW-DF2 made the structures and vibrations, from starts that learned potentials proposed, and r²SCAN+rVV10, optB88-vdW and RPBE are single points on those structures. optB88-vdW is close kin to rev-vdW-DF2, so their agreement shows little, and RPBE has no dispersion, so it binds large fragments too weakly. A star marks what is adsorbed. Each fragment is alone in its cell on a clean face, where a film that grows is crowded and rough. Energies are electronic, with no zero-point energy unless they say so. The slab is Hf40N40, with its lowest 40 atoms held, in a cell of 1.03 nm² by 22.5 Å, with a dipole correction. Its k-mesh is 2×2 shifted for structures and 3×3 for energies, which are extrapolated from a Gaussian smearing of 0.2 eV. Each energy had a search for lower electronic states. rev-vdW-DF2's also tested for a magnet, and the other methods have spin only where it found one. Free molecules and solids were relaxed in rev-vdW-DF2 too, in cells and meshes of their own, and each method has one cutoff for them and the slab. Atoms count as bonded within 1.22 times the sum of their covalent radii plus 0.1 Å, and hollows of different stacking aren't told apart. Wavenumbers are with the slab held still, so by the reduced mass the stretch of a bond to one of its atoms is too low, by up to about half where that atom is much the lighter.", "search": "The learned potential PET-MAD relaxed 32 starts, which were made by docking it at random sites. Another learned potential relaxed 48 more starts. DFT relaxed 2 of the proposed structures.", "known_errors": ["Against 9 binding energies of H, O and small molecules on Ru, Rh and Ir, derived from measurements, the mean absolute error was 0.33 eV (29% of the mean size) in rev-vdW-DF2, 0.49 (43%) in r²SCAN+rVV10, 0.33 (29%) in optB88-vdW and 0.29 (25%) in RPBE. In rev-vdW-DF2, all of them were too strong. RPBE's error is mostly that of NH₃ and two alkanes, which it binds too weakly or not at all. In rev-vdW-DF2, 7 differences between them of over 0.2 eV (0.61 on average) were 25% off, and 100% had the right sign. So rev-vdW-DF2 missed our pass mark (0.2 eV and 25%, with differences under 50% off and 85% right in sign). Trends between faces are barely tested. No measured case had a halogen, a precursor or a large ligand, or was on Mo or a compound.", "A random 75 early fragments were searched again, about three times as hard and from another seed. In rev-vdW-DF2 that found a state over 0.1 eV lower (3% of a mean formation energy) in 6 of them, by at most 0.8 eV. The larger ones among them had had about 50 to 65 starts on PET-MAD, where later ones have 112."], "formation_energy_eV": {"reaction": "H2O(g) → O* + H2(g)", "rev-vdW-DF2": -1.16, "r²SCAN+rVV10": -1.44, "optB88-vdW": -1.42, "RPBE": -1.15, "range": "0.29 eV, 22% of their mean size (0.28 eV without RPBE)", "signs": "agree"}, "in_rev-vdW-DF2": {"bonded": "O to 1 Hf", "bonds_to_the_slab_Å": {"O1–Hf(s)": [1.8]}, "bader_charge_e": -1.12, "work_function_eV": {"clean": 2.87, "with_it": 3.82}, "d_band_centre_of_the_bonded_atoms_when_clean_eV": 1.44, "largest_move_of_a_slab_atom_Å": 0.58, "wavenumbers_cm-1": "140 141 791", "poses_and_their_eV_above_it_on_the_structures_mesh": [["O to 2 Hf", -0.01], ["O to 1 Hf", 0.0]], "structure_Å": "O1 0.00 0.00 2.24; Hf(s) 0.00 0.00 0.43"}, "run_times": ["a search for a fragment's poses with the learned potential PET-MAD (81 atoms): 52 s on 16 vCPUs (Intel Xeon).", "relaxations with a learned potential, and not DFT (81 atoms): 8 s on one shared H100.", "rev-vdW-DF2 relaxation of a slab, 3 runs (80 to 81 atoms): 41 to 106 s each on 16 vCPUs (AMD EPYC, Intel Xeon).", "rev-vdW-DF2 single point on a slab, with a search for lower electronic states, 4 runs (80 to 81 atoms): 29 to 583 s each on 16 vCPUs (AMD EPYC, Intel Xeon).", "r²SCAN+rVV10 single point on a slab, with a search for lower electronic states, 2 runs (80 to 81 atoms): 218 to 399 s each on 16 vCPUs (Intel Xeon).", "optB88-vdW single point on a slab, with a search for lower electronic states, 2 runs (80 to 81 atoms): 66 to 164 s each on 16 vCPUs (AMD EPYC, Intel Xeon).", "RPBE single point on a slab, with a search for lower electronic states, 2 runs (80 to 81 atoms): 51 to 127 s each on 16 vCPUs (AMD EPYC).", "rev-vdW-DF2 force constants of an adsorbate by finite differences in the DFT code (81 atoms): 146 s on 16 vCPUs (Intel Xeon)."]}